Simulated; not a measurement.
{"formula": "HgGaCl", "space_group": "P-1", "property": "band gap", "method": {"name": "HSE06, without phonons or spin–orbit coupling, but for the values that name the coupling", "program": "dft", "known_error": "In our tests HSE06 closed several narrow gaps, of up to 0.3 eV, and an optical one of 0.75 eV. A zero can also be false where the real crystal has a lower symmetry."}, "notes": ["The calculation keeps the crystal's symmetry, so it could miss a gap that needs orbitals or charges to order, or atoms to pair."], "caution": "The crystal's structure or ground state is in some doubt; see the notes after the results.", "values": {"band_gap_eV": 0.0, "band_gap_with_spin_orbit_eV": 0.0}, "structure": {"cell": {"a": 5.19, "b": 5.659, "c": 5.925, "alpha": 103.38, "beta": 106.72, "gamma": 89.62}, "sites": [["Hg", "2i", 0.0796, 0.3221, 0.2807], ["Ga", "2i", 0.4353, 0.7229, 0.7571], ["Cl", "2i", 0.4407, 0.1829, 0.7916]], "relaxed_in": "r²SCAN+rVV10", "starting_structure": "a calculated one from the Alexandria database"}, "ground_state": {"method": "r²SCAN+rVV10", "program": "dft", "energy_above_hull_meV_per_atom": 120, "band_gap_eV": 0.0, "band_gap_with_spin_orbit_eV": 0.0, "magnetic_order": "none"}, "notes_on_the_results": {"notes": ["The bands touch, cross or nearly do, so any gap is under 0.05 eV.", "The band edges aren't followed once the gap has closed, so how far the bands overlap or have crossed is unknown.", "When HSE06 is made self-consistent with spin–orbit coupling, any gap is still under 0.05 eV.", "The remaining notes are on the crystal's structure and ground state.", "The ground state's bands, in r²SCAN+rVV10, touch or overlap only slightly, and that functional can close a real gap."]}, "run_times": {"this_property": ["HSE06 single point with band energies (6 atoms, 112 k-points, bands at 6 k-points): 11 s on 16 vCPUs (AMD EPYC).", "HSE06+SOC single point with band energies, 9 runs (6 atoms, 112 k-points): from 97 s to 7.9 min (both of those: bands at 17 k-points) on 16 vCPUs, summing to 41 min.", "Together these used 11 vCPU-hours."]}}